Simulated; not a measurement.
{"subject": "A step of wet etching: the Si–N bond of Si(NH₂)₃–NH₂, attacked in water by OH⁻, with 3 further water molecules", "context": "The cluster is a free molecule that stands for one site of silicon nitride, with no lattice to hold it. The etchant is met in TMAH, KOH and ammonia baths. Clusters and etchants are crossed systematically, so this needn't be a workable etch, and one step's rate isn't a film's etch rate.", "cluster_smiles": "N[Si:1](N)(N)[NH2:2]", "etchant_smiles": "[OH-:3]", "numbered_atoms": "1 is the centre, 2 leaves it, and 3 or an atom like it attacks. Protons on N, O, S and halogens are free to move, so the names are of the starting forms.", "total_charge": -1, "method": {"search": "A learned potential (OrbMol-v2), with a correction for the solvent that we fitted to DFT, searched at random for the complexes, intermediates and saddles, with protons passing directly or by way of the other molecules. It kept only paths on which the named etchant breaks the named bond, though a water may bind the centre too, and which leave the cluster's other bonds whole. So an attack by another of the molecules, on another bond or on a capping group may be faster. Most of that search ran on a quicker network that we taught to copy the potential, which then refined the lowest. All structures are closed shells, so no path by way of radicals, or of the solid's own electrons and holes, was searched.", "structures_and_vibrations": "B3LYP-D4 in PySCF, in a C-PCM continuum of water with SMD's radii (but at least 2 Å for metals), then converged the lowest candidates, followed each saddle downhill to both its ends by relaxations in short steps, and gave the vibrations, by differences of its forces. Its basis is def2-SVP on H to F, and def2-TZVP on heavier atoms without the main groups' f functions, with diffuse functions on N, chalcogens and halogens. Every structure, vibration and energy here is from DFT or beyond. ", "energies": "Final energies are single points by PySCF, in the def2-TZVPD basis with density fitting, in SMD's continuum of water at 25 °C, with SMD18's radii for Br and I and at least 2 Å for each metal. Elements past Kr have def2's scalar-relativistic core potentials, and there is no other relativity, no spin–orbit coupling and no counterpoise correction. The second continuum is C-PCM, with 1.2 times the van der Waals radii (1.32 Å for H, and at least 2.4 Å for metals) and no surface tensions. The values in a vacuum are on the same structures. There most ions with two or more negative charges don't bind their last electrons, which only the basis holds in. CCSD(T) is a composite estimate of its basis limit in a vacuum, with ωB97M-V's solvation energy added: Hartree–Fock in quadruple zeta, MP2's correlation extrapolated from triple and quadruple zeta (both by PySCF), and Psi4's DLPNO-CCSD(T) less its local MP2 in triple zeta, with its normal cut-offs, but for a tight one on pairs and looser ones on triples. The bases are jun-cc-pV(n+d)Z for H, B to F and Al to Cl, cc-pwCVnZ for the d block, and aug-cc-pwCVnZ less its highest diffuse shell for the heavier p block, with core potentials from Cu on. The d block's outer cores and the heavier p block's d shells are correlated, and other cores are frozen. On 14 small reactions of ours, the local approximation was 0.014 eV (0.6% of their mean size) from canonical CCSD(T) on average, and at most 0.04 eV (3%), and bound every complex a little too weakly.", "charges_and_bond_orders": "Charges, Wiberg's bond orders (both in intrinsic atomic orbitals) and frontier levels are ωB97M-V's in SMD. Atoms are numbered by their lines in that point's own structure, and angles are in degrees.", "free_energies": "A free energy adds to each method's energy the zero-point and thermal terms of a rigid rotor and harmonic oscillator, with Grimme's free-rotor entropy for soft modes, at 1 mol/L. Each state is the lowest arrangement that was found for it, with no symmetry number or entropy of conformers, so values are for one bond. Changes of conformer and of hydrogen bonds, the moves of protons away from an intermediate's centre or within the reactants' and products' complexes, and a metal's uptake of water are all taken to be fast.", "barriers_and_rates": "The barrier is the largest rise in free energy along the path, from the separate reactants, their complex, or any intermediate that is reached before that rise's top. B3LYP-D4, with estimated thermal terms, judges which minima off the path are so reached. But where such a minimum seemed deep enough to raise the barrier, and its way in lay within about 30 kJ/mol of that top, ωB97M-V at 25 °C settles it for all methods. Every method's barrier is along the path that is lowest by ωB97M-V, which needn't be its own lowest. Rates are Eyring's, with no tunnelling or recrossing. The continuum is that of pure water at 25 °C at every temperature, which is a rough stand-in for a hot or concentrated bath, and its own entropy is counted in the energy. Bringing molecules together costs a gas's entropy here, so a barrier from the separate reactants probably grows too fast with temperature, by roughly 15 kJ/mol in 100 K, and these rates give no reliable activation energy."}, "known_errors": "These calculations missed their check against measurements, in every method. On 31 measured rates of molecules in water, ωB97M-V's barriers are 13 kJ/mol (17%) off on average, which is over a hundredfold in rate. It orders 49 of 53 clearly different pairs of molecules' rates rightly, but its differences are about as far off as the measured ones are large. Against 19 etch rates of Si, Ge and their compounds, each taken as one site's barrier, it's 27 kJ/mol (30%) off, and orders only 16 of 21 clear pairs rightly, so it doesn't predict selectivities. Its 22 activation energies are 30 kJ/mol (51%) too low on average. No molecule tested an oxidation, fluoride's attack on Si, or any bond of Si or Ge but Si–O, and nothing tested HfO₂, ZrO₂, a low-k film or any III–V compound but AlN. For Si–N bonds, ωB97M-V's barriers are 38 kJ/mol (40%) too low on average against six etch rates of silicon nitride, and they wrongly make it faster than silica in dilute HF. Water's own path also runs in such a bath, so a barrier above water's doesn't mean that this etchant slows the step. In our own tests, three new searches in place of the one, with an earlier and less thorough way of following them up, moved 102 barriers by 4 kJ/mol (6%) on average, 13 of them by over 10, and by at most 26. Converging and vibrating the structures again in a triple-zeta basis on every atom moved 21 smaller cases' barriers by 1.2 kJ/mol (1.4%) on average, and by at most 4. The forces leave out the grid's response. Adding it, on a finer grid, moved 34 structures' free energies by 0.3 kJ/mol on average (0.4% of a typical barrier), and by at most 3.", "separate_reactants": {"about": "The zero of every level is the cluster alone at 1 mol/L, and the etchant together with its waters at 1 mol/L, each in the continuum.", "cluster": {"centre": "Si2", "centre's_charge": 1.73, "centre's_neighbours": [{"atoms": "Si2–N5", "group": "NH₂, which leaves", "length_ang": 1.724, "bond_order": 0.8, "charge": -1.06, "hydrogen_bonds_accepted": 0}, {"atoms": "Si2–N1", "group": "NH₂", "length_ang": 1.724, "bond_order": 0.8, "charge": -1.06, "hydrogen_bonds_accepted": 0, "angle_from_the_leaving_atom": 103}, {"atoms": "Si2–N3", "group": "NH₂", "length_ang": 1.724, "bond_order": 0.8, "charge": -1.06, "hydrogen_bonds_accepted": 0, "angle_from_the_leaving_atom": 103}, {"atoms": "Si2–N4", "group": "NH₂", "length_ang": 1.724, "bond_order": 0.8, "charge": -1.06, "hydrogen_bonds_accepted": 0, "angle_from_the_leaving_atom": 123}], "highest_filled_eV": -9.204, "lowest_empty_eV": 0.841}, "etchant_with_its_waters": {"molecules": "OH⁻ + 3 H₂O", "highest_filled_eV": -9.85}}, "mechanism": "associative: the centre takes a new group, and the bond breaks afterwards", "lowest_path_found": [{"point": "the reactants' complex", "molecules": "SiH₈N₄ + OH⁻ + 3 H₂O", "free_energy_at_25_C_kJ_per_mol": {"ωB97M-V": 31.0, "PBE0-D3(BJ)": 26.3, "r²SCAN-D4": 25.1, "LC-ωPBE-D3(BJ)": 33.1, "CCSD(T)": 32.9, "ωB97M-V in C-PCM": 36.5}, "energy_without_thermal_terms_by_ωB97M-V_kJ_per_mol": -35.3, "centre": "Si2", "centre's_charge": 1.74, "centre's_neighbours": [{"atoms": "Si2–N5", "group": "NH₂, which leaves", "length_ang": 1.736, "bond_order": 0.75, "charge": -1.03, "hydrogen_bonds_accepted": 1}, {"atoms": "Si2–N1", "group": "NH₂", "length_ang": 1.711, "bond_order": 0.82, "charge": -1.06, "hydrogen_bonds_accepted": 0, "angle_from_the_leaving_atom": 120}, {"atoms": "Si2–N3", "group": "NH₂", "length_ang": 1.719, "bond_order": 0.82, "charge": -1.05, "hydrogen_bonds_accepted": 0, "angle_from_the_leaving_atom": 105}, {"atoms": "Si2–N4", "group": "NH₂", "length_ang": 1.737, "bond_order": 0.76, "charge": -1.03, "hydrogen_bonds_accepted": 1, "angle_from_the_leaving_atom": 103}]}, {"point": "saddle 1", "what": "Between the two ends of its descents, Si2–O6 forms.", "unstable_mode_per_cm": "158i", "that_mode_mostly_changes": ["Si2–O6"], "free_energy_at_25_C_kJ_per_mol": {"ωB97M-V": 70.4, "PBE0-D3(BJ)": 73.6, "r²SCAN-D4": 66.9, "LC-ωPBE-D3(BJ)": 77.3, "CCSD(T)": 74.5, "ωB97M-V in C-PCM": 72.8}, "energy_without_thermal_terms_by_ωB97M-V_kJ_per_mol": -1.3, "centre": "Si2", "centre's_charge": 1.7, "centre's_neighbours": [{"atoms": "Si2–N5", "group": "NH₂, which leaves", "length_ang": 1.754, "bond_order": 0.74, "charge": -1.02, "hydrogen_bonds_accepted": 1}, {"atoms": "Si2–N1", "group": "NH₂", "length_ang": 1.734, "bond_order": 0.8, "charge": -1.04, "hydrogen_bonds_accepted": 0, "angle_from_the_leaving_atom": 123}, {"atoms": "Si2–N3", "group": "NH₂", "length_ang": 1.765, "bond_order": 0.74, "charge": -1.07, "hydrogen_bonds_accepted": 0, "angle_from_the_leaving_atom": 98}, {"atoms": "Si2–N4", "group": "NH₂", "length_ang": 1.759, "bond_order": 0.73, "charge": -1.02, "hydrogen_bonds_accepted": 1, "angle_from_the_leaving_atom": 111}, {"atoms": "Si2–O6", "group": "OH", "length_ang": 2.452, "bond_order": 0.18, "charge": -0.92, "hydrogen_bonds_accepted": 2, "angle_from_the_leaving_atom": 79}]}, {"point": "intermediate 1", "what": "an adduct", "molecules": "SiH₉N₄O⁻ + 3 H₂O", "free_energy_at_25_C_kJ_per_mol": {"ωB97M-V": 46.7, "PBE0-D3(BJ)": 44.4, "r²SCAN-D4": 38.9, "LC-ωPBE-D3(BJ)": 51.5, "CCSD(T)": 44.6, "ωB97M-V in C-PCM": 51.9}, "energy_without_thermal_terms_by_ωB97M-V_kJ_per_mol": -38.1, "centre": "Si2", "centre's_charge": 1.7, "centre's_neighbours": [{"atoms": "Si2–N5", "group": "NH₂, which leaves", "length_ang": 1.791, "bond_order": 0.68, "charge": -1.0, "hydrogen_bonds_accepted": 1}, {"atoms": "Si2–N1", "group": "NH₂", "length_ang": 1.755, "bond_order": 0.77, "charge": -1.05, "hydrogen_bonds_accepted": 0, "angle_from_the_leaving_atom": 123}, {"atoms": "Si2–N3", "group": "NH₂", "length_ang": 1.875, "bond_order": 0.57, "charge": -1.0, "hydrogen_bonds_accepted": 1, "angle_from_the_leaving_atom": 89}, {"atoms": "Si2–N4", "group": "NH₂", "length_ang": 1.799, "bond_order": 0.67, "charge": -0.99, "hydrogen_bonds_accepted": 1, "angle_from_the_leaving_atom": 118}, {"atoms": "Si2–O6", "group": "OH", "length_ang": 1.82, "bond_order": 0.51, "charge": -0.99, "hydrogen_bonds_accepted": 0, "angle_from_the_leaving_atom": 90}]}, {"point": "saddle 2", "what": "Between the two ends of its descents, H23 moves from O9 to N5.", "unstable_mode_per_cm": "957i", "that_mode_mostly_changes": ["N5–H23", "O9–H23"], "free_energy_at_25_C_kJ_per_mol": {"ωB97M-V": 47.4, "PBE0-D3(BJ)": 41.2, "r²SCAN-D4": 34.6, "LC-ωPBE-D3(BJ)": 47.4, "CCSD(T)": 47.9, "ωB97M-V in C-PCM": 57.1}, "energy_without_thermal_terms_by_ωB97M-V_kJ_per_mol": -29.9, "centre": "Si2", "centre's_charge": 1.7, "centre's_neighbours": [{"atoms": "Si2–N5", "group": "NH₂, which leaves", "length_ang": 1.924, "bond_order": 0.51, "charge": -0.9, "hydrogen_bonds_accepted": 1}, {"atoms": "Si2–N1", "group": "NH₂", "length_ang": 1.77, "bond_order": 0.72, "charge": -1.0, "hydrogen_bonds_accepted": 1, "angle_from_the_leaving_atom": 90}, {"atoms": "Si2–N3", "group": "NH₂", "length_ang": 1.779, "bond_order": 0.71, "charge": -1.02, "hydrogen_bonds_accepted": 1, "angle_from_the_leaving_atom": 91}, {"atoms": "Si2–N4", "group": "NH₂", "length_ang": 1.779, "bond_order": 0.71, "charge": -1.01, "hydrogen_bonds_accepted": 1, "angle_from_the_leaving_atom": 88}, {"atoms": "Si2–O6", "group": "OH", "length_ang": 1.794, "bond_order": 0.54, "charge": -0.98, "hydrogen_bonds_accepted": 0, "angle_from_the_leaving_atom": 178}], "other_changing_bonds": [{"atoms": "N5–H23", "length_ang": 1.343, "bond_order": 0.41}, {"atoms": "O9–H23", "length_ang": 1.185, "bond_order": 0.46}]}, {"point": "intermediate 2", "what": "an adduct", "molecules": "SiH₁₀N₄O + OH⁻ + 2 H₂O", "free_energy_at_25_C_kJ_per_mol": {"ωB97M-V": 29.7, "PBE0-D3(BJ)": 30.1, "r²SCAN-D4": 22.2, "LC-ωPBE-D3(BJ)": 34.1, "CCSD(T)": 32.2, "ωB97M-V in C-PCM": 44.5}, "energy_without_thermal_terms_by_ωB97M-V_kJ_per_mol": -54.4, "centre": "Si2", "centre's_charge": 1.73, "centre's_neighbours": [{"atoms": "Si2–N5", "group": "NH₃, which leaves", "length_ang": 2.217, "bond_order": 0.29, "charge": -0.78, "hydrogen_bonds_accepted": 0}, {"atoms": "Si2–N1", "group": "NH₂", "length_ang": 1.737, "bond_order": 0.79, "charge": -1.05, "hydrogen_bonds_accepted": 0, "angle_from_the_leaving_atom": 84}, {"atoms": "Si2–N3", "group": "NH₂", "length_ang": 1.767, "bond_order": 0.71, "charge": -1.01, "hydrogen_bonds_accepted": 1, "angle_from_the_leaving_atom": 82}, {"atoms": "Si2–N4", "group": "NH₂", "length_ang": 1.766, "bond_order": 0.72, "charge": -1.02, "hydrogen_bonds_accepted": 1, "angle_from_the_leaving_atom": 84}, {"atoms": "Si2–O9", "group": "OH", "length_ang": 1.704, "bond_order": 0.66, "charge": -1.01, "hydrogen_bonds_accepted": 0, "angle_from_the_leaving_atom": 179}]}, {"point": "saddle 3", "what": "Between the two ends of its descents, Si2–N5 breaks and H23 moves from O9 to O7.", "unstable_mode_per_cm": "117i", "that_mode_mostly_changes": ["Si2–N5"], "free_energy_at_25_C_kJ_per_mol": {"ωB97M-V": 29.3, "PBE0-D3(BJ)": 30.3, "r²SCAN-D4": 22.5, "LC-ωPBE-D3(BJ)": 35.0, "CCSD(T)": 32.6, "ωB97M-V in C-PCM": 42.0}, "energy_without_thermal_terms_by_ωB97M-V_kJ_per_mol": -52.5, "note": "By ωB97M-V, with the thermal terms, it lies under a neighbouring minimum, and so is no barrier from that side.", "centre": "Si2", "centre's_charge": 1.74, "centre's_neighbours": [{"atoms": "Si2–N5", "group": "NH₃, which leaves", "length_ang": 2.378, "bond_order": 0.22, "charge": -0.8, "hydrogen_bonds_accepted": 0}, {"atoms": "Si2–N1", "group": "NH₂", "length_ang": 1.733, "bond_order": 0.79, "charge": -1.05, "hydrogen_bonds_accepted": 0, "angle_from_the_leaving_atom": 82}, {"atoms": "Si2–N3", "group": "NH₂", "length_ang": 1.76, "bond_order": 0.72, "charge": -1.01, "hydrogen_bonds_accepted": 1, "angle_from_the_leaving_atom": 80}, {"atoms": "Si2–N4", "group": "NH₂", "length_ang": 1.76, "bond_order": 0.72, "charge": -1.02, "hydrogen_bonds_accepted": 1, "angle_from_the_leaving_atom": 82}, {"atoms": "Si2–O9", "group": "OH", "length_ang": 1.687, "bond_order": 0.69, "charge": -1.0, "hydrogen_bonds_accepted": 0, "angle_from_the_leaving_atom": 179}]}, {"point": "the products' complex", "molecules": "SiH₆N₃O⁻ + NH₃ + 3 H₂O", "free_energy_at_25_C_kJ_per_mol": {"ωB97M-V": -34.7, "PBE0-D3(BJ)": -35.9, "r²SCAN-D4": -42.6, "LC-ωPBE-D3(BJ)": -29.6, "CCSD(T)": -36.2, "ωB97M-V in C-PCM": -28.2}, "energy_without_thermal_terms_by_ωB97M-V_kJ_per_mol": -100.5, "centre": "Si2", "centre's_charge": 1.74, "centre's_neighbours": [{"atoms": "Si2–N5", "group": "NH₃, which leaves", "length_ang": 4.562, "bond_order": 0, "charge": -0.84, "hydrogen_bonds_accepted": 1}, {"atoms": "Si2–N1", "group": "NH₂", "length_ang": 1.735, "bond_order": 0.76, "charge": -1.07, "hydrogen_bonds_accepted": 0}, {"atoms": "Si2–N3", "group": "NH₂", "length_ang": 1.762, "bond_order": 0.69, "charge": -1.03, "hydrogen_bonds_accepted": 1}, {"atoms": "Si2–N4", "group": "NH₂", "length_ang": 1.738, "bond_order": 0.77, "charge": -1.06, "hydrogen_bonds_accepted": 0}, {"atoms": "Si2–O6", "group": "O", "length_ang": 1.603, "bond_order": 0.93, "charge": -1.11, "hydrogen_bonds_accepted": 2}], "imaginary_modes_counted_as_real_per_cm": ["10i"]}], "barrier": {"at_25_C_kJ_per_mol": {"ωB97M-V": 70.4, "PBE0-D3(BJ)": 73.6, "r²SCAN-D4": 66.9, "LC-ωPBE-D3(BJ)": 77.3, "CCSD(T)": 74.5, "ωB97M-V in C-PCM": 72.8}, "range_over_the_methods_kJ_per_mol": 10.4, "that_range_as_percent_of_ωB97M-V's_barrier": 15, "by_ωB97M-V_it_runs": "from the separate reactants to saddle 1", "its_parts_by_ωB97M-V_kJ_per_mol": {"energy_in_a_vacuum": -41.5, "the_continuum": 40.2, "zero_point_energy": 15.4, "thermal_enthalpy": -4.4, "minus_T_times_entropy": 60.7}, "the_same_rise_by_the_structures'_B3LYP-D4_kJ_per_mol": 82.5}, "rates": [{"celsius": 25, "barrier_by_ωB97M-V_kJ_per_mol": 70.4, "log10_of_the_rate_per_second_with_1_mol_per_L_of_etchant": {"ωB97M-V": 0.5, "PBE0-D3(BJ)": -0.1, "r²SCAN-D4": 1.1, "LC-ωPBE-D3(BJ)": -0.8, "CCSD(T)": -0.3, "ωB97M-V in C-PCM": 0.0}, "log10_of_the_dilute_rate_constant_from_the_separate_reactants_by_ωB97M-V_L_per_mol_s": 0.5}, {"celsius": 80, "barrier_by_ωB97M-V_kJ_per_mol": 81.6, "log10_of_the_rate_per_second_with_1_mol_per_L_of_etchant": {"ωB97M-V": 0.8, "PBE0-D3(BJ)": 0.3, "r²SCAN-D4": 1.3, "LC-ωPBE-D3(BJ)": -0.2, "CCSD(T)": 0.2, "ωB97M-V in C-PCM": 0.4}}], "net_reaction": {"about": "That bond's reaction with the neutral reagent, between separate molecules in the continuum with no explicit water, each at 1 mol/L but for water, which is pure. Against eight measured equilibria, ωB97M-V's net reactions are 28 kJ/mol (109%) too favourable for the four in which HF replaces a borate's OH, and 6 (47%) off on average for the rest.", "smiles": "N[Si](N)(N)N + O >> N + N[Si](N)(N)O", "free_energy_at_25_C_kJ_per_mol": {"ωB97M-V": -51.2, "PBE0-D3(BJ)": -48.8, "r²SCAN-D4": -53.6, "LC-ωPBE-D3(BJ)": -48.7, "CCSD(T)": -50.5, "ωB97M-V in C-PCM": -54.9}, "energy_without_thermal_terms_by_ωB97M-V_kJ_per_mol": -41.9}, "other_saddles_or_held_points": {"about": "These are the structures' own B3LYP-D4 energies, with no thermal terms, above the reactants' complex. None is on the paths above.", "list": [{"between": ["the products' complex", "an adduct"], "is_a_saddle": true, "energy_kJ_per_mol": 16.0, "changing_bonds_ang": ["Si–N 2.25", "N–H 1.29", "O–H 1.23"]}, {"between": ["an adduct", "an adduct"], "is_a_saddle": true, "energy_kJ_per_mol": 16.9, "changing_bonds_ang": ["O–H 1.13", "O–H 1.32"]}, {"between": ["intermediate 1", "an adduct"], "is_a_saddle": true, "energy_kJ_per_mol": 22.0, "changing_bonds_ang": ["N–H 1.35", "O–H 1.19"]}, {"between": ["an adduct", "an adduct"], "is_a_saddle": true, "energy_kJ_per_mol": 22.2, "changing_bonds_ang": ["N–H 1.28", "O–H 1.23"]}, {"between": ["the reactants' complex", "intermediate 2"], "is_a_saddle": true, "energy_kJ_per_mol": 70.5, "changing_bonds_ang": ["Si–O 2.69"]}]}, "starts_in_the_search": 8592, "series": ["Si–NH₂, with NH₂ or OH on the centre, in which what changes is the number of OH groups on the centre", "Si–NH₂, with NH₂ or F on the centre, in which what changes is the number of F groups on the centre", "Si–NH₂, with NH₂ or NHSiH₃ on the centre, in which what changes is the number of NHSiH₃ groups on the centre", "Si(NH₂)₃ bound to N, in which what changes is the group that leaves", "Si(NH₂)₃–NH₂ with each etchant"], "structures_ang": {"the separate cluster": ["N -1.198 -1.166 0.421", "Si 0.000 -0.001 -0.001", "N 0.064 1.573 0.702", "N -0.334 0.322 -1.661", "N 1.466 -0.730 0.536", "H -1.166 -1.616 1.333", "H -2.162 -1.032 0.125", "H -0.646 2.262 0.464", "H 0.356 1.682 1.670", "H -0.529 -0.448 -2.296", "H 0.169 1.063 -2.143", "H 2.333 -0.197 0.517", "H 1.647 -1.711 0.332"], "the reactants' complex": ["N -1.607 -0.102 0.470", "Si -1.098 -0.117 -1.163", "N -2.465 -0.697 -2.029", "N -0.448 1.477 -1.396", "N 0.207 -1.155 -1.646", "O 1.980 -0.016 2.033", "O 1.388 -2.268 0.777", "O 2.134 1.625 -0.057", "O -0.090 1.221 2.945", "H -1.052 0.344 1.202", "H -2.123 -0.895 0.843", "H -3.394 -0.337 -1.822", "H -2.385 -0.946 -3.012", "H -1.002 2.258 -1.046", "H -0.106 1.708 -2.329", "H -0.006 -1.989 -2.191", "H 1.070 -0.731 -1.985", "H 2.767 -0.003 2.596", "H 1.645 -1.435 1.283", "H 0.961 -1.924 -0.042", "H 1.240 1.571 -0.468", "H 2.098 1.008 0.736", "H -0.464 0.683 3.657", "H 0.750 0.718 2.643"], "saddle 1": ["N -1.445 1.464 0.946", "Si 0.076 0.917 0.319", "N 0.889 2.478 0.181", "N 1.109 0.023 1.427", "N 0.293 0.375 -1.335", "O -1.099 -1.234 0.358", "O 0.636 -3.040 -0.398", "O 2.715 -0.958 -0.683", "O -3.087 -0.895 -1.246", "H -1.743 2.398 0.673", "H -2.233 0.824 0.953", "H 1.834 2.462 -0.202", "H 0.902 3.057 1.019", "H 2.007 -0.511 -1.212", "H 0.707 -0.796 1.876", "H 0.264 1.127 -2.023", "H -0.309 -0.383 -1.645", "H -1.414 -1.398 1.258", "H -0.049 -2.357 -0.086", "H 1.437 -2.503 -0.543", "H 1.557 0.607 2.133", "H 2.389 -0.698 0.218", "H -3.130 0.061 -1.395", "H -2.306 -1.020 -0.591"], "intermediate 1": ["N 1.146 -2.142 1.507", "Si 0.414 -0.922 0.479", "N 0.125 0.288 1.882", "N 1.460 0.291 -0.339", "N -1.339 -0.892 0.117", "O 0.677 -2.047 -0.928", "O 0.516 1.590 -2.538", "O -2.045 1.240 -1.499", "O -1.087 2.536 0.939", "H 1.029 -2.108 2.515", "H 1.280 -3.094 1.179", "H -0.485 -0.091 2.611", "H 0.990 0.543 2.363", "H 1.790 1.055 0.252", "H 2.275 -0.127 -0.789", "H -1.952 -0.648 0.896", "H -1.700 -1.738 -0.322", "H 0.428 -1.631 -1.765", "H 0.854 1.087 -1.719", "H 0.738 1.023 -3.290", "H -1.799 0.431 -0.952", "H -1.218 1.423 -1.999", "H -0.624 1.704 1.304", "H -1.474 2.229 0.095"], "saddle 2": ["N 1.017 -0.415 -1.623", "Si 0.444 -0.617 0.040", "N -0.193 -2.157 0.664", "N 0.428 0.733 1.198", "N -1.317 -0.077 -0.517", "O 2.116 -1.061 0.518", "O 1.099 2.390 -2.009", "O -0.629 -0.955 3.223", "O -1.541 2.310 -1.320", "H 0.347 -0.570 -2.374", "H 1.889 -0.886 -1.855", "H -1.079 -2.498 0.295", "H 0.465 -2.932 0.725", "H -0.195 1.515 1.003", "H 1.337 1.101 1.475", "H -1.983 -0.171 0.255", "H -1.689 -0.679 -1.256", "H 2.208 -1.189 1.472", "H 1.209 1.410 -1.881", "H 0.145 2.508 -1.764", "H -0.584 -1.612 2.483", "H -0.272 -0.173 2.727", "H -1.435 1.194 -0.936", "H -1.788 2.830 -0.542"], "intermediate 2": ["N 1.704 -0.182 2.121", "Si 0.658 -0.055 0.740", "N -0.221 1.452 0.457", "N -0.029 -1.484 -0.037", "N -0.961 -0.369 2.222", "O -0.889 -0.728 -2.654", "O 1.185 0.824 -2.884", "O -2.411 1.164 -1.281", "O 1.910 0.198 -0.388", "H 1.423 -0.626 2.989", "H 2.697 -0.319 1.949", "H 0.345 2.162 -0.006", "H -0.680 1.891 1.253", "H 0.682 -2.084 -0.453", "H -0.679 -2.075 0.478", "H -0.892 -1.274 2.694", "H -0.964 0.343 2.957", "H -0.698 -1.063 -1.741", "H -0.079 -0.125 -2.824", "H 1.833 0.476 -3.513", "H -2.021 0.505 -1.899", "H -1.663 1.289 -0.632", "H 1.635 0.420 -1.330", "H -1.884 -0.337 1.781"], "saddle 3": ["N 1.717 -0.173 2.086", "Si 0.704 -0.038 0.687", "N -0.223 1.441 0.459", "N -0.027 -1.463 -0.043", "N -1.009 -0.379 2.301", "O -0.868 -0.731 -2.673", "O 1.211 0.824 -2.908", "O -2.404 1.155 -1.294", "O 1.933 0.220 -0.439", "H 1.410 -0.627 2.941", "H 2.708 -0.336 1.925", "H 0.323 2.178 0.012", "H -0.680 1.842 1.276", "H 0.671 -2.106 -0.419", "H -0.700 -2.008 0.491", "H -0.939 -1.287 2.767", "H -0.999 0.327 3.041", "H -0.676 -1.062 -1.758", "H -0.060 -0.129 -2.846", "H 1.861 0.477 -3.536", "H -2.010 0.501 -1.916", "H -1.660 1.276 -0.640", "H 1.656 0.439 -1.389", "H -1.938 -0.340 1.874"], "the products' complex": ["N -0.782 1.165 -1.064", "Si -0.255 1.396 0.573", "N -1.765 1.190 1.456", "N 0.425 2.995 0.545", "N 0.777 -2.234 -1.990", "O 0.818 0.392 1.212", "O 3.046 0.071 -0.120", "O -2.460 -1.511 0.945", "O 0.258 -2.173 0.770", "H -1.328 0.334 -1.283", "H -0.114 1.343 -1.812", "H -1.675 1.204 2.473", "H -2.523 1.826 1.202", "H 0.991 3.283 1.342", "H -0.156 3.775 0.241", "H 0.452 -1.329 -2.339", "H 0.303 -2.950 -2.545", "H 0.477 -1.213 0.973", "H 2.961 -0.801 -0.531", "H 2.176 0.200 0.388", "H -1.545 -1.869 0.868", "H -2.298 -0.544 1.124", "H 0.449 -2.255 -0.204", "H 1.771 -2.295 -2.223"]}, "run_times": ["search by a learned potential (OrbMol-v2) plus a model of solvation (24 atoms): 945 s on 32 vCPUs (AMD EPYC).", "convergence of saddles, with the descents to their ends, by B3LYP-D4 in C-PCM water, in PySCF, 8 runs (24 atoms): 246 to 778 s each on 8 vCPUs (AMD EPYC).", "relaxation of the lowest candidates by B3LYP-D4 in C-PCM water, in PySCF, 4 runs (24 atoms): 278 to 471 s each on 8 vCPUs (AMD EPYC, Intel Xeon).", "vibrations by B3LYP-D4 in C-PCM water, in PySCF, 7 runs (24 atoms): 410 to 559 s each on 16 vCPUs (AMD EPYC, Intel Xeon).", "search by a learned potential (OrbMol-v2) plus a model of solvation, 3 runs (11 to 13 atoms): 99 to 298 s each on 16 vCPUs (AMD EPYC).", "relaxation of the lowest candidates by B3LYP-D4 in C-PCM water, in PySCF, 5 runs (3 to 13 atoms): 17 to 146 s each on 4 vCPUs (AMD EPYC, Intel Xeon).", "vibrations by B3LYP-D4 in C-PCM water, in PySCF, 5 runs (3 to 13 atoms): 7 to 191 s each on 4 vCPUs (AMD EPYC).", "search by a learned potential (OrbMol-v2) plus a model of solvation, 2 runs (3 to 4 atoms): 10 to 14 s each on 4 vCPUs (AMD EPYC).", "def2-TZVPD single points in PySCF, in four functionals in SMD water, and in ωB97M-V also in C-PCM and a vacuum, 12 runs (3 to 24 atoms): 14 to 622 s each on 4 vCPUs (AMD EPYC, Intel Xeon)."]}